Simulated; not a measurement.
{"formula": "Sc3C4", "space_group": "P4/mnc", "property": "surface energy and work function", "of": {"face": "(1 0 0)", "termination": "Sc (out of Sc3C3), with C (out of ScC3) at 0.75 Å, 2 Sc at 0.87 Å, ScC2 (out of ScC3) at 1.56 Å, 2 C at 1.90 Å, Sc2C3 (out of Sc3C3) at 2.27 Å, Sc3C4 at 3.02 Å and Sc3C3 at 3.77 Å beneath it as cut"}, "method": {"name": "r²SCAN on a slab", "program": "dft", "known_error": "In our r²SCAN tests, work functions were 0.2 eV too low on average and up to 0.7 (37 faces of 16 crystals), and five elements' mean surface energies within 21% of measurement; compounds' are untested."}, "notes": ["The surface stress is rough: in our test on one face of a metal, it went from 0.8 to 1.9 N/m with the mesh and the thickness.", "The cut isn't flat, but goes round some atoms.", "The cut breaks 35.5 Sc–C (2.31 to 2.67 Å) and 33.7 Sc–Sc (3.25 to 3.69 Å) bonds per nm², for the two new faces together.", "The slab is bare and stoichiometric. A learned potential (PET-OMat) chose its cut and starting positions, from which r²SCAN relaxed it. A reconstruction may have been missed, and no other thickness was tried."], "values": {"surface_energy_J_per_m2": 1.63, "work_function_eV": 3.26, "tensile_surface_stress_averaged_over_directions_N_per_m": 0.0, "outer_atoms_move_out_from_slab_middle_A": {"Sc": -0.21}}, "structure": {"cell": {"a": 7.502, "c": 15.034}, "sites": [["Sc", "2a", 0, 0, 0], ["Sc", "4e", 0, 0, 0.3123], ["Sc", "8h", 0.1985, 0.4032, 0], ["Sc", "16i", 0.1, 0.7127, 0.1434], ["C", "4e", 0, 0, 0.1569], ["C", "4e", 0, 0, 0.4574], ["C", "8g", 0.3502, 0.8502, 0.25], ["C", "8h", 0.1063, 0.6966, 0], ["C", "16i", 0.0975, 0.3071, 0.3322]], "relaxed_in": "r²SCAN", "starting_structure": "a calculated one from the Materials Project", "slab": {"atoms": 140, "thickness_A": 15.0, "surface_cell": {"a": 7.5, "b": 15.03, "gamma": 90.0}}}, "ground_state": {"method": "r²SCAN", "program": "dft", "energy_above_hull_meV_per_atom": 0, "magnetic_order": "none"}, "notes_on_the_results": {"notes": ["Another cut of this face gives 1.5 J/m²."]}, "run_times": {"this_property": ["The learned potential PET-OMat, first guess at the structure, which DFT may not use (70 atoms): 10 s on 4 vCPUs (AMD EPYC).", "The learned potential PET-OMat, screening and relaxations of candidate slabs, 5 runs: from 11 s (at most 112 atoms) to 14 min (at most 200 atoms, 4 faces) on 16 vCPUs, summing to 24 min.", "r²SCAN relaxation in a fixed cell, 5 runs (cell with vacuum): from 81 s (70 atoms, 25 k-points, 11 steps) to 10 min (140 atoms, 15 k-points, 12 steps) on 16 vCPUs (AMD EPYC), summing to 29 min.", "r²SCAN single point, 8 runs: from 70 s (70 atoms, 64 k-points, cell with vacuum) to 6.2 min (140 atoms, 32 k-points, cell with vacuum) on 16 vCPUs (AMD EPYC), summing to 31 min.", "Together these used 22 vCPU-hours.", "These runs were for 5 cuts of its faces together."]}}